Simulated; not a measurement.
{"film": "amorphous In–Ga–Zn oxide (In:Ga:Zn = 5:1:3)", "defect": "one added H", "method": "Plane-wave PAW DFT in VASP 6.6.1, with the potentials In_d, Ga_d_GW, Zn, O and H, at 450 eV, in a periodic amorphous cell of about 72 metal atoms, made self-consistent at the one k-point (¼, ¼, ¼). Each run begins with a rough one in PBEsol, which in a charged cell gives a BRMIX warning, as it starts from neutral atoms. Every run is a single point at a structure that r²SCAN relaxed in our DFT code, in a cell that a learned potential had quenched. A defect's structure is a minimum from a search about one site. It needn't be the lowest there, nor its charge the stable one. The cell has one defect for about 100 O, and a uniform background cancels any charge. Its O are matched to the perfect film's by the least movement, which also names any vacant site, and a distance from the defect is from the nearest of that site and its H. r²SCAN and LAK are meta-GGAs, and HSE06 is a screened hybrid. A shift is a core electron's binding energy, as XPS sees it, less its element's mean in the perfect cell. An initial-state shift has no hole, and is that of the depth of r²SCAN's 1s level, for the metals too. A shift with the hole comes from the cost in total energy of taking an electron from one atom's O 1s, In 3d, Ga 2p or Zn 2p shell and out of the cell, while the valence electrons relax, without spin, and the atoms and the other core electrons are held. That cost less the 1s level's depth is set against its mean over eight O, or two atoms of that metal, drawn at random from the perfect cell, and the difference is added to the initial-state shift. A defect's cell is aligned with the perfect one on the levels of the half of the atoms that lie furthest from the defect. The atoms described are any hydroxyl's O, the nearest metal to any H on metal and, where electrons are trapped, the nearby metal or pair of metals whose spheres gain most s electrons in r²SCAN. Beside an H, those must also match the metals that hold the electrons in our DFT code. If that leaves no O or no metal, the most changed one is added, which is that within 4 Å whose 1s level the defect moves most, up or down. In, Ga and Zn count as bonded to O within 2.65, 2.35 and 2.5 Å, and to H within 2.45, 2.2 and 2.25, and H to O within 1.3.", "film's_making": "The film is modelled by 6 cubic, periodic and stoichiometric cells of 168 atoms, with no surface and no hydrogen of their own. A learned potential cooled each from a melt, at 10 K/ps from 1,900 to 700 K, at no pressure. 2 more of this film's cells were dropped for beginning to crystallise. r²SCAN relaxed the cells to zero pressure, though a cube keeps a shear stress of about 1 GPa, and aged them: it put a vacancy (neutral, and +2) or a proton at each O, or a hydride beside each metal atom, relaxed, undid that and relaxed again, and kept any form that was over 0.04 eV lower with no O–O or metal–metal bond. A wider search can still find lower ones. A sputtered or ALD film isn't made so, and its structure may differ.", "known_errors": "An initial-state shift can have the wrong sign beside a defect: in our first 450 or so defects, r²SCAN's hole added 0.4 to 1.0 eV at a hydroxyl, and took 0.3 to 1.0 eV from a metal with trapped electrons, 0.2 ± 0.1 from a hydride's metal and 0.1 ± 0.2 from an O beside a vacancy. Beside a charged defect that was alone, with no free carriers, the shifts would be roughly 0.2 eV higher for each positive charge and lower for each negative one, which can be 100% of them, and that isn't added. The few drawn atoms leave the zero of the shifts with a hole unsure by about 0.04 eV, or 8% of a shift of 0.5 eV. In five defects' cells, a cutoff of 600 eV or four k-points moved r²SCAN's shifts by at most 0.01 eV, or 2% of their mean size. Between gases, such shifts were within about 5% of those of PySCF with all electrons, though each metal had only two or three gases. No larger cell was tried, and no second code has repeated a film.", "lab_check": "Against hydroxyls' measured O 1s shifts in eight crystalline hydroxides and oxyhydroxides, r²SCAN's were 14% (0.16 eV) off on average, mostly too small, which passes our bar of 25%. LAK's and HSE06's were 12% off. In amorphous InGaZnO₄, ZnGa₂O₄ and ZnAl₂O₄, seven separations of O 1s from a metal's line, less the same in that metal's own oxide, were 92% (0.23 eV) off in r²SCAN, which misses that bar, though the sources themselves scatter by 0.1 to 0.3 eV. The shifts of metal–metal bonds in GaSe and InSe had the right sign and were 33% too small, but are too few for a test. No shift at a vacancy or a hydride was checked.", "series": "XPS shifts: added H atoms in amorphous In–Ga–Zn oxide (In:Ga:Zn = 5:1:3)", "cell": {"name": "cell 4, site 101", "atoms_with_no_defect": "In40 Ga8 Zn24 O96", "side_Å": 13.02, "film's_density_g/cm³": 6.31}, "charge": "−1", "hydrogen_is": "a hydroxyl", "atoms_within_4_Å_of_the_defect_or_described_below,_by_their_numbers_in_this_cell,_xyz_in_Å": "H 168: 0.00 0.00 0.00; O 124: -0.59 -0.44 0.67; O 77: 0.88 0.99 -0.98; Ga 44: 0.17 -0.07 -2.37; In 13: 0.10 0.65 2.36; O 166: -1.71 0.02 -2.06; In 32: -2.52 -0.92 -0.15; O 156: 2.30 0.28 1.53; O 91: 0.72 -1.76 -2.02; O 101: -0.21 2.50 1.32; Ga 45: 0.57 2.78 -0.38; In 2: -0.10 -2.59 1.34; In 16: 2.91 0.52 -0.53; O 82: -1.54 -2.83 -0.06; Zn 56: -2.07 1.94 -1.78; O 132: 0.50 -1.44 3.06; O 143: 1.94 -2.81 0.84; O 152: -0.98 3.50 -1.07; O 75: -3.47 0.02 1.62; O 137: -3.24 2.08 -0.20; Ga 40: -5.06 -1.45 -0.76", "about_this_form": ["This form is a minimum in r²SCAN, but not in HSE06. Relaxing it in HSE06 in our DFT code led to another structure, with a move of 0.6 Å. All values here, HSE06's included, are at r²SCAN's structure.", "A wider search in r²SCAN has since found a lower form at this site and charge.", "Its H is bonded as at charge +1, and metals nearby trap the two further electrons. Except in Ga-rich films with no In, such forms nearly always lie over their site's form at +1 in HSE06, even with the Fermi level at the conduction edge.", "The film doesn't go back once this defect is undone, so its changes include a lasting rearrangement."], "atoms": [{"line": "O 1s of atom 124", "is": "a hydroxyl's O", "neighbours_(and_how_many_O_each_metal_has)": "In at 2.13 Å (6 O), In at 2.15 Å (4 O), In at 2.31 Å (5 O); H at 0.992 Å", "from_the_defect_Å": 0.99, "in_the_perfect_film": "In at 2.03 Å (5 O), In at 2.05 Å (6 O), In at 2.11 Å (6 O)", "moved_from_there_Å": 0.4, "initial-state_shift_in_r²SCAN_eV": 0.93, "of_which_the_change_from_the_perfect_film_eV": 1.53, "shift_with_the_hole_eV": {"r²SCAN": 1.58, "LAK": 1.73, "HSE06": 1.6}}, {"line": "In 3d of atom 32", "is": "a metal with a share of the trapped electrons", "neighbours": "O at 2.15, 2.15, 2.22 and 2.28 Å; nearest metal Ga at 2.67 Å", "from_the_defect_Å": 2.69, "in_the_perfect_film": "O at 2.05, 2.11, 2.15, 2.16, 2.25 and 2.46 Å; nearest metal Zn at 2.91 Å", "moved_from_there_Å": 1.29, "s_electrons_gained_in_r²SCAN": 0.13, "initial-state_shift_in_r²SCAN_eV": 0.56, "of_which_the_change_from_the_perfect_film_eV": 0.58, "shift_with_the_hole_eV": {"r²SCAN": 0.08, "LAK": 0.07, "HSE06": 0.03}}, {"line": "Ga 2p of atom 40", "is": "a metal with a share of the trapped electrons", "neighbours": "O at 1.85, 1.89 and 1.90 Å; nearest metal In at 2.67 Å", "from_the_defect_Å": 5.32, "in_the_perfect_film": "O at 1.84, 1.84, 1.86 and 1.87 Å; nearest metal Zn at 2.99 Å", "moved_from_there_Å": 0.12, "s_electrons_gained_in_r²SCAN": 0.08, "initial-state_shift_in_r²SCAN_eV": 0.22, "of_which_the_change_from_the_perfect_film_eV": 0.27, "shift_with_the_hole_eV": {"r²SCAN": -0.29, "LAK": -0.41, "HSE06": -0.31}}], "other_atoms_within_4_Å": {"columns": "the atom (and its neighbours), its distance from the defect in Å, its initial-state shift in r²SCAN, and the change in that from the perfect film, in eV", "rows": ["O 77 (InGa2) 1.65 0.84 0.26", "Ga 44 (4 O) 2.38 0.03 -0.13", "In 13 (6 O, was 5 O) 2.45 -0.06 0.08", "O 166 (InGaZn2) 2.67 0.81 -0.11", "O 156 (In4) 2.78 0.17 -0.09", "O 91 (In2Ga, was In3Ga) 2.78 -0.26 -0.27", "O 101 (In2GaZn) 2.83 0.16 -0.02", "Ga 45 (4 O) 2.86 0.26 0.17", "In 2 (5 O, was 6 O) 2.92 0.17 0.63", "In 16 (5 O) 3.01 0.15 0.09", "O 82 (In3) 3.22 -0.20 0.13", "Zn 56 (4 O) 3.35 0.26 0.17", "O 132 (In4, was In3Zn) 3.42 0.00 -0.09", "O 143 (In4) 3.51 -0.16 0.14", "O 152 (InGaZn2) 3.79 0.31 0.04", "O 75 (In2GaZn, was InGa2) 3.83 -0.14 -0.51", "O 137 (In2Zn2) 3.85 -0.35 -0.17"]}, "initial-state_shifts_in_r²SCAN_of_the_cell's_95_O_other_than_a_hydroxyl's": {"mean_change_from_the_perfect_film_of_the_11_within_4_Å_eV": -0.06, "greatest_eV": {"here": 0.84, "at_the_same_sites_in_the_perfect_film": 0.92}, "number_over_+0.8_eV": {"here": 2, "at_the_same_sites_in_the_perfect_film": 1}}, "rough_addition_to_the_shifts_beside_the_defect_if_it_were_alone,_with_no_background_or_free_carriers,_as_a_point_charge_in_the_film's_calculated_static_permittivity_eV": -0.18, "mean_seconds_for_one_hole_on_16_vCPUs,_with_the_last_two_starting_from_r²SCAN's_orbitals": {"the start in PBEsol": 290, "r²SCAN": 489, "LAK": 626, "HSE06": 2770}, "run_times": ["r²SCAN ground state, with core levels and field gradients, in VASP, 2 runs (168 to 169 atoms): 537 to 646 s each on 16 vCPUs (AMD EPYC, Intel Xeon).", "single points with a core hole in r²SCAN, then LAK, then HSE06, in VASP, 3 runs (169 atoms): 3,667 to 4,843 s each on 16 vCPUs (AMD EPYC).", "LAK ground state, with core levels and field gradients, in VASP (169 atoms): 848 s on 16 vCPUs (Intel Xeon).", "HSE06 ground state, with core levels and field gradients, in VASP (169 atoms): 2,799 s on 16 vCPUs (Intel Xeon)."]}